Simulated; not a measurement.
{"subject": "Zn₂SnO₄ with Sb on 12.5% of the Sn sites (1.5×10²¹ cm⁻³)", "series": ["Dopants on 12.5% of the Sn sites of Zn₂SnO₄ (1.5×10²¹ cm⁻³)", "Sb on Sn in Zn₂SnO₄"], "host": {"name": "Zn₂SnO₄", "space_group": "P4_122", "conventional_vectors_ang": {"a": [6.133, 0.0, 0.0], "b": [0.0, 6.133, 0.0], "c": [0.0, 0.0, 8.615]}, "about": "Its lattice was relaxed beforehand in our DFT code, with r²SCAN. It's an inverse spinel with its octahedral Zn and Sn ordered.", "conduction_edge_at": "Γ", "valence_edge_at": "0.56 of the way from Γ to Z"}, "cell": {"about": "One neutral dopant in a periodic cell with the undoped lattice, so the dopants form an ordered array, all of them substitutional, with no pairs, clusters or compensating defects. It doesn't show whether so much can be dissolved, or how much of it would be active in a real sample. In particular, one neutral dopant can't form a negative DX centre by taking another's electron.", "formula": "Zn16Sn7O32Sb", "nearest_dopants_apart_ang": 8.7, "vectors_ang": [[6.133, 6.133, 0.0], [-6.133, 6.133, 0.0], [0.0, 6.133, 8.615]]}, "structure": {"method": "r²SCAN in VASP 6.6.1 (our patched build), on a k-mesh of 3×3×3, through Γ, with our own optimiser. PBEsol first relaxed 6 starts with no symmetry in a cell of 56 atoms: the dopant on its site, with its neighbours moved out or in, with a bond broken in either of two ways, and shaken. r²SCAN then relaxed the lowest few there, each with the symmetry that it nearly had, and the best once more with no symmetry and a bond stretched. A form with less symmetry is taken only if it's lower by about 0.03 eV. In r²SCAN, a dopant whose valence differs from the replaced atom's began with a moment, and unless one is given lost it, or was lower without it. A hybrid's own relaxation, which wasn't run, might trap a carrier that this leaves free.", "site": "Sn site, beside 6 O", "point_group": "2", "keeps_the_site's_symmetry": true, "dopant's_move_ang": 0.01, "bonds_ang": ["O 1.982", "O 1.982", "O 2.024", "O 2.024", "O 2.049", "O 2.049"], "the_replaced_atom's_bonds_ang": ["O 2.035", "O 2.035", "O 2.080", "O 2.080", "O 2.112", "O 2.112"], "atoms_near_the_dopant_ang": ["Sb 0.000 0.000 0.000", "O 1.451 -1.350 0.038", "O -1.451 -1.350 -0.038", "O 0.116 0.129 2.017", "O -0.116 0.129 -2.016", "O 1.441 1.455 0.072", "O -1.442 1.455 -0.072", "Zn -3.089 -0.068 -0.005", "Zn 3.089 -0.068 0.005", "Zn 1.703 -1.452 2.172", "Zn -1.703 -1.452 -2.172", "Sn 1.650 1.630 2.165", "Sn -1.651 1.630 -2.165", "Zn 1.491 -3.014 -1.090", "Zn -1.491 -3.014 1.090", "Zn -1.533 0.112 3.239", "Zn 1.533 0.112 -3.239", "Zn -1.496 3.141 1.094", "Zn 1.496 3.141 -1.094", "O 3.001 0.114 2.083", "O -3.001 0.114 -2.083", "O -0.154 -3.006 -2.231", "O 0.154 -3.006 2.231", "O 3.120 0.118 -2.081", "O -3.120 0.118 2.081", "O 0.149 3.105 2.235", "O -0.149 3.105 -2.235"]}, "lattice_strain": {"method": "r²SCAN in VASP 6.6.1 (our patched build): the doped cell's stress, less the undoped cell's and corrected for the plane waves' cutoff and the forces left on its atoms, over the host's stiffness. This is the strain that would free the cell, to first order, averaged over the dopant's orientations. It includes the free carriers' own effect. The bands below are at the undoped lattice, and the gap's further change is the undoped host's under this strain, in r²SCAN.", "known_error": "Against measured lattices, for 17 dopants in Si, Ge, diamond, GaAs, GaSb and two oxides, the median error in the strain over the dopants' density was 0.25 Å³, or 9%, with every sign right, which passed our check. In those oxides, Nb's in SrTiO₃ was 1% too large, and Sn's in In₂O₃ 37% too small. It has no layered host.", "mean_linear_strain_percent": 0.228, "by_axis_percent": {"across c": 0.244, "along c": 0.195}, "linear_strain_over_the_dopants'_density_ang3": 1.48, "gap's_further_change_eV": -0.027}, "bands": {"method": "Each method is a self-consistent run in VASP 6.6.1 (our patched build) on the structure above, with a Gaussian smearing of 0.08 eV and no spin–orbit coupling. Our own script unfolds its orbitals by projecting them on the host's Bloch states. A doped cell's band edge is where most of the weight of the host's edge state has gone, so the dopant's own states may lie in the gap beyond it. Where the dopant splits degenerate states, an edge or valley is the mean of those that fold onto one k-point of the cell. Changes are from the same cell with no dopant, and an edge's own shift is against the mean potential at the cores of the host's atoms beyond the dopant's neighbours. A share on an atom is that of the weight within all the atoms' spheres. Carriers count as free where over half of their orbital (or 35%, if that gives a whole number of them) lies on the host's few states nearest the edge, or nearly all on its nearest dozen, and the edge itself holds some. Two filled orbitals that share one such state evenly count as one. The plane waves reach 430 eV, with the PAW files O_GW, Sb_GW, Sn_d and Zn_GW. The undoped host's Fermi surface for that many carriers comes from fine k-meshes of its primitive cell, in the same method, at 0 K, and gives the rigid bands' values. The unfolded band's shift and slope at one pair of k-points then give the values with the dopant, and those with the same carriers in a uniform background in its place. Those points lie away from the array's Bragg planes, on HSE06's surface for the nearest of 0.5, 1, 2 or 3 carriers in the cell. An ordered array also slows an orbital just by mixing in the host's states that it folds nearby, as a random alloy wouldn't. So the slope is divided by that which the same mixture of up to 14 of the nearest would have in the rigid bands. The Fermi level and the edges keep the array's repulsion between those states, except among nearly level ones, whose mean is taken. The optical mass is ne²/ε₀ωp², with ωp unscreened, so a measured plasma edge lies lower by about √ε∞. It has no enhancement by phonons. None of these functionals has the carriers' dynamical screening, which narrows a real doped crystal's gap, and only the hybrid has part of their exchange. The absorption edge is the lowest vertical transition that the carriers don't block, whether or not it's allowed, with no excitons or band tails. The band that holds no carriers is taken to shift as its edge does. The array folds host states near the conduction edge onto each other, and the dopant's self-consistent potential mixes them. The scattering potential is the root-mean-square matrix element between those that first become nearly level, about 1.69 eV from the edge and 0.81 Å⁻¹ apart, times the cell's volume. Where a second band is nearly level at the same wavevector, the mean includes the element with it too, which may be zero by symmetry. In the Born approximation the rate of scattering between them goes as its square. It isn't a mobility, and says nothing of scattering between other states. It's left out where the dopant mixes them strongly with further levels.", "known_error": "The masses missed our check against measured plasma energies: for 10 pairs of host and dopant, HSE06's median error was 32%, and the meta-GGAs' 19 to 34%. In HSE06, Mo in In₂O₃ got no mass, and counts as a miss. P in Ge was within 1%, Sn in In₂O₃ about 10% too light, C in GaAs 45% too heavy, and Nb in SrTiO₃ 65% too light. Two labs' masses for Al in ZnO themselves differ by a factor of 1.8. The rise of the absorption edge, or of the Fermi level over the valence edge, missed our check: for 10 donors in oxides and GaN, HSE06's was always above the measured one, by a median of 0.24 eV, or 82%, and the meta-GGAs' by 0.23 to 0.29 eV. It had the right order in 39 of the 41 pairs of one lab's samples that differ by over 0.05 eV. The gap's narrowing by carriers missed our check: for Si in β-Ga₂O₃ and Zn in GaAs, HSE06 gave only about 12% of that inferred from measurements, and the meta-GGAs about 5%. In our tests on F in ZnO and Al in Si, a cutoff of 620 eV with finer grids moved the meta-GGAs' change of gap, Fermi level and mass by at most 1%. For Al in 54 atoms of Si, a finer k-mesh moved HSE06's by 3%, 1% and under 1%. The array's shape matters. For 147 dopants in two shapes of cell, scaled to one concentration, r²SCAN's change of gap differed by a median of 0.012 eV (28% of it), and for one in ten by over 0.04 eV, or more than its own size. Between two shapes of cell, for 120 donors and acceptors in r²SCAN, the dopant's effect on the Fermi level differed by a median of 0.006 eV (2% of its depth), and for one in ten by over 0.04 eV (9%). Its effect on the mass differed by under 4% of the mass for nine in ten. ", "HSE06, a screened hybrid": {"k_mesh": "2×2×2, shifted off Γ", "spin": "It was run without spin.", "outcome": "Each dopant gives 1 free electron to the host's conduction band, or 1.5×10²¹ cm⁻³.", "undoped_gap_eV": 3.226, "gap_change_eV": -0.242, "conduction_edge": {"shift_eV": -0.301, "weight_kept_percent": 98, "on_the_dopant_percent": 6.2}, "valence_edge": {"shift_eV": -0.06, "weight_kept_percent": 99, "on_the_dopant_percent": 0.1, "split_between": [{"shift_eV": -0.18, "weight_percent": 21}, {"shift_eV": -0.042, "weight_percent": 49}, {"shift_eV": 0.014, "weight_percent": 26}]}, "free_electrons": {"with_the_dopant": {"fermi_level_above_the_conduction_edge_eV": 1.408, "fermi_level_above_the_valence_edge_eV": 4.392, "absorption_edge's_rise_eV": 1.164, "optical_mass_in_electron_masses": 0.436, "unscreened_plasma_energy_eV": 2.21}, "undoped_in_a_uniform_background": {"gap_change_eV": -0.165, "fermi_level_above_the_conduction_edge_eV": 1.439, "absorption_edge's_rise_eV": 1.273, "optical_mass_in_electron_masses": 0.436, "unscreened_plasma_energy_eV": 2.21}, "undoped_with_rigid_bands": {"fermi_level_above_the_conduction_edge_eV": 1.385, "absorption_edge's_rise_eV": 1.383, "optical_mass_in_electron_masses": 0.45, "optical_mass_by_axis": {"across c": 0.456, "along c": 0.439}, "unscreened_plasma_energy_eV": 2.17, "states_at_the_fermi_level_per_eV_cm3": 2.2e+21}}, "band_at_the_fermi_surface": {"slope_over_the_undoped_band's": 1.03, "with_only_the_seven_nearest_put_down_to_the_array": 1.02, "with_the_array's_own_slowing": 0.97, "weight_kept_percent": 94, "on_the_dopant_percent": 8.9, "mostly_in_its_shell": "s", "on_the_replaced_atom_when_undoped_percent": 3.0}, "scattering_potential_for_electrons_eV_ang3": 76.0, "notes": ["The dopant's effect on the Fermi level's depth is uncertain, as another method's note shows."]}, "r²SCAN, a meta-GGA": {"k_mesh": "4×4×4, shifted off Γ", "spin": "It was run without spin.", "outcome": "Each dopant gives 1 free electron to the host's conduction band, or 1.5×10²¹ cm⁻³.", "undoped_gap_eV": 2.006, "gap_change_eV": -0.101, "conduction_edge": {"shift_eV": -0.159, "weight_kept_percent": 98, "on_the_dopant_percent": 5.8}, "valence_edge": {"shift_eV": -0.058, "weight_kept_percent": 99, "on_the_dopant_percent": 0.1, "split_between": [{"shift_eV": -0.18, "weight_percent": 19}, {"shift_eV": -0.045, "weight_percent": 46}, {"shift_eV": 0.006, "weight_percent": 31}]}, "free_electrons": {"with_the_dopant": {"fermi_level_above_the_conduction_edge_eV": 1.361, "fermi_level_above_the_valence_edge_eV": 3.265, "absorption_edge's_rise_eV": 1.253, "optical_mass_in_electron_masses": 0.467, "unscreened_plasma_energy_eV": 2.13}, "undoped_in_a_uniform_background": {"gap_change_eV": -0.021, "fermi_level_above_the_conduction_edge_eV": 1.388, "absorption_edge's_rise_eV": 1.361, "optical_mass_in_electron_masses": 0.465, "unscreened_plasma_energy_eV": 2.14}, "undoped_with_rigid_bands": {"fermi_level_above_the_conduction_edge_eV": 1.38, "absorption_edge's_rise_eV": 1.374, "optical_mass_in_electron_masses": 0.467, "optical_mass_by_axis": {"across c": 0.473, "along c": 0.455}, "unscreened_plasma_energy_eV": 2.13, "states_at_the_fermi_level_per_eV_cm3": 2.2e+21}, "rigid_bands'_change_with_spin_orbit_coupling": {"fermi_level's_depth_eV": 0.0, "optical_mass_percent": 0}}, "band_at_the_fermi_surface": {"slope_over_the_undoped_band's": 1.0, "with_only_the_seven_nearest_put_down_to_the_array": 0.99, "with_the_array's_own_slowing": 0.95, "weight_kept_percent": 94, "on_the_dopant_percent": 8.3, "mostly_in_its_shell": "s", "on_the_replaced_atom_when_undoped_percent": 2.7}, "scattering_potential_for_electrons_eV_ang3": 66.0, "notes": ["The dopant's effect on the Fermi level's depth is uncertain, as another method's note shows."]}, "TASK, a meta-GGA made for band gaps": {"k_mesh": "4×4×4, shifted off Γ", "spin": "It was run without spin.", "outcome": "Each dopant gives 1 free electron to the host's conduction band, or 1.5×10²¹ cm⁻³.", "undoped_gap_eV": 2.892, "gap_change_eV": -0.157, "conduction_edge": {"shift_eV": -0.214, "weight_kept_percent": 97, "on_the_dopant_percent": 7.4}, "valence_edge": {"shift_eV": -0.056, "weight_kept_percent": 99, "on_the_dopant_percent": 0.1, "split_between": [{"shift_eV": -0.171, "weight_percent": 18}, {"shift_eV": -0.027, "weight_percent": 79}]}, "free_electrons": {"with_the_dopant": {"fermi_level_above_the_conduction_edge_eV": 1.245, "fermi_level_above_the_valence_edge_eV": 3.979, "absorption_edge's_rise_eV": 1.079, "optical_mass_in_electron_masses": 0.478, "unscreened_plasma_energy_eV": 2.11}, "undoped_in_a_uniform_background": {"gap_change_eV": -0.055, "fermi_level_above_the_conduction_edge_eV": 1.301, "absorption_edge's_rise_eV": 1.237, "optical_mass_in_electron_masses": 0.477, "unscreened_plasma_energy_eV": 2.11}, "undoped_with_rigid_bands": {"fermi_level_above_the_conduction_edge_eV": 1.286, "absorption_edge's_rise_eV": 1.278, "optical_mass_in_electron_masses": 0.483, "optical_mass_by_axis": {"across c": 0.489, "along c": 0.472}, "unscreened_plasma_energy_eV": 2.1, "states_at_the_fermi_level_per_eV_cm3": 2.3e+21}}, "band_at_the_fermi_surface": {"slope_over_the_undoped_band's": 1.01, "with_only_the_seven_nearest_put_down_to_the_array": 0.98, "with_the_array's_own_slowing": 0.9, "weight_kept_percent": 88, "on_the_dopant_percent": 13.0, "mostly_in_its_shell": "s", "on_the_replaced_atom_when_undoped_percent": 3.1}, "scattering_potential_for_electrons_eV_ang3": 96.0, "notes": ["The dopant's effect on the Fermi level's depth is uncertain. Against the uniform background it's -0.06 eV by the sampled k-points, but -0.10 eV by the two cells' own k-meshes, of a depth of 1.24 eV."]}, "LAK, a meta-GGA made for gaps and bonding": {"k_mesh": "4×4×4, shifted off Γ", "spin": "It was run without spin.", "outcome": "Each dopant gives 1 free electron to the host's conduction band, or 1.5×10²¹ cm⁻³.", "undoped_gap_eV": 2.263, "gap_change_eV": -0.097, "conduction_edge": {"shift_eV": -0.156, "weight_kept_percent": 98, "on_the_dopant_percent": 6.0}, "valence_edge": {"shift_eV": -0.059, "weight_kept_percent": 99, "on_the_dopant_percent": 0.1, "split_between": [{"shift_eV": -0.187, "weight_percent": 19}, {"shift_eV": -0.045, "weight_percent": 46}, {"shift_eV": 0.007, "weight_percent": 32}]}, "free_electrons": {"with_the_dopant": {"fermi_level_above_the_conduction_edge_eV": 1.342, "fermi_level_above_the_valence_edge_eV": 3.508, "absorption_edge's_rise_eV": 1.238, "optical_mass_in_electron_masses": 0.462, "unscreened_plasma_energy_eV": 2.15}, "undoped_in_a_uniform_background": {"gap_change_eV": -0.008, "fermi_level_above_the_conduction_edge_eV": 1.366, "absorption_edge's_rise_eV": 1.351, "optical_mass_in_electron_masses": 0.461, "unscreened_plasma_energy_eV": 2.15}, "undoped_with_rigid_bands": {"fermi_level_above_the_conduction_edge_eV": 1.361, "absorption_edge's_rise_eV": 1.355, "optical_mass_in_electron_masses": 0.463, "optical_mass_by_axis": {"across c": 0.469, "along c": 0.45}, "unscreened_plasma_energy_eV": 2.14, "states_at_the_fermi_level_per_eV_cm3": 2.2e+21}}, "band_at_the_fermi_surface": {"slope_over_the_undoped_band's": 1.0, "with_only_the_seven_nearest_put_down_to_the_array": 0.99, "with_the_array's_own_slowing": 0.95, "weight_kept_percent": 95, "on_the_dopant_percent": 8.5, "mostly_in_its_shell": "s", "on_the_replaced_atom_when_undoped_percent": 2.8}, "scattering_potential_for_electrons_eV_ang3": 67.0, "notes": ["The dopant's effect on the Fermi level's depth is uncertain, as another method's note shows."]}, "agreement": "The methods agree on the number of free carriers. At the undoped lattice the gap narrows in HSE06, r²SCAN, TASK and LAK. Against the rigid bands', the optical mass changes by no more than 8% in HSE06, r²SCAN, TASK and LAK."}, "run_times": ["PBEsol relaxation of a doped cell in VASP, 6 runs (56 atoms): 215 to 900 s each on 8 vCPUs (Intel Xeon).", "r²SCAN relaxation of a doped cell in VASP, 2 runs (56 atoms): 1,412 to 2,576 s each on 32 vCPUs (AMD EPYC, Intel Xeon).", "r²SCAN bands of the doped cell in VASP (56 atoms): 900 s on 32 vCPUs (Intel Xeon).", "r²SCAN stress of the doped cell in VASP (56 atoms): 914 s on 32 vCPUs (Intel Xeon).", "r²SCAN stress of the undoped cell in VASP (56 atoms): 788 s on 32 vCPUs (AMD EPYC).", "r²SCAN bands of the undoped cell in VASP (56 atoms): 653 s on 32 vCPUs (AMD EPYC).", "r²SCAN bands of the undoped cell with carriers in a uniform background in VASP (56 atoms): 586 s on 32 vCPUs (Intel Xeon).", "TASK bands of the doped cell in VASP (56 atoms): 1,779 s on 32 vCPUs (AMD EPYC).", "TASK bands of the undoped cell in VASP (56 atoms): 487 s on 32 vCPUs (AMD EPYC).", "TASK bands of the undoped cell with carriers in a uniform background in VASP (56 atoms): 807 s on 32 vCPUs (Intel Xeon).", "LAK bands of the doped cell in VASP (56 atoms): 795 s on 32 vCPUs (Intel Xeon).", "LAK bands of the undoped cell in VASP (56 atoms): 460 s on 32 vCPUs (AMD EPYC).", "LAK bands of the undoped cell with carriers in a uniform background in VASP (56 atoms): 578 s on 32 vCPUs (Intel Xeon).", "HSE06 bands of the doped cell in VASP (56 atoms): 5,337 s on 32 vCPUs (AMD EPYC).", "HSE06 bands of the undoped cell in VASP (56 atoms): 4,533 s on 32 vCPUs (AMD EPYC).", "HSE06 bands of the undoped cell with carriers in a uniform background in VASP (56 atoms): 3,535 s on 32 vCPUs (Intel Xeon)."]}